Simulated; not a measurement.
{"formula": "Sr2Bi2O2Se3", "space_group": "C2/m", "property": "point defect", "of": {"defect": "interstitial H"}, "method": {"name": "HSE06 supercell at one k-point, with the atoms held where r²SCAN left them after a search in PBEsol, and corrected for its size", "program": "VASP 6.6.1, with our DFT code for the band gap and the permittivities, and pydefect 0.10.1 for the correction", "known_error": "This sort of defect wasn't checked systematically, but donors' levels deeper than 0.1 eV were 0.3 eV from measured ones on average, and anion vacancies' 0.5 eV."}, "notes": ["Charges from +1 to −1 were calculated, in a supercell of 54 atoms whose images lie 10.2 Å apart. There, at one mean-value k-point, away from Γ, VASP relaxed eleven defect structures with PBEsol, and then, with r²SCAN, the best at each charge that the defect held. A relaxation stops, often at its first step in the second functional, once it is predicted to gain under 4 meV more in the first or 8 meV in the second, and that gain is counted. One that runs out of steps may have up to 50 meV left. The size correction (after Kumagai and Oba) uses a static permittivity of 12 to 83 by axis.", "Only its likeliest places were calculated, so a lower one may have been missed. Only the nearest neighbours are listed, so longer bonds may be left out.", "The remaining notes are on the crystal's structure and ground state.", "Without spin–orbit coupling, the gap in r²SCAN of a compound of Pb, Bi or Po can be far wider than the real one, as it is in PbTe and Bi₂Te₃.", "With spin–orbit coupling a gap in r²SCAN is usually too narrow, so it needn't be nearer the real one than the gap without."], "structure": {"cell": {"a": 13.566, "b": 4.101, "c": 9.581, "beta": 123.17}, "sites": [["Sr", "4i", 0.1069, 0, 0.3977], ["Bi", "4i", 0.3086, 0, 0.8624], ["O", "4i", 0.3126, 0, 0.6479], ["Se", "2a", 0, 0, 0], ["Se", "4i", 0.3714, 0, 0.2858]], "relaxed_in": "r²SCAN", "starting_structure": "a measured one from the Crystallography Open Database"}, "values": {"host_band_gap_eV": 1.69, "stable_charges": [1, -1], "transition_levels": [{"charges": "+1/-1", "above_valence_band_eV": 1.3, "below_conduction_band_eV": 0.39}]}, "ground_state": {"method": "r²SCAN", "program": "our DFT code", "energy_above_hull_meV_per_atom": 0, "magnetic_order": "none"}, "notes_on_the_results": {"notes": ["VASP then ran HSE06 on four of the defect's structures and on the perfect cell, with the atoms held. Those are the states that were stable in r²SCAN or might become so, and the hybrid hasn't tested any other charge. The valence-band top is the perfect cell's highest level, moved by r²SCAN's step from its k-point to the true top, and the gap of 1.7 eV is HSE06's by our DFT code. These values leave out spin–orbit coupling, which narrows the ground state's gap by 0.45 eV.", "As the Fermi level rises through the gap, the defect's charge goes from +1 to −1. (+1/−1) lies 1.30 eV above the valence-band top and 0.39 eV below the conduction-band bottom. It takes more than one electron at once (negative U), and there the charge 0 lies 0.38 eV higher by a hydrogen-like estimate.", "Counting from the valence-band top, the study from r²SCAN's energies, in the same gap, has (+1/−1) at 1.28 eV.", "At a charge of +1, it has 1 O at 0.97 Å. At a charge of −1, it has 1 O at 0.97 Å, and one Bi atom has moved 1.0 Å away from it.", "In r²SCAN the lowest state at a charge of −1 came from the proton's own structure, and lies 0.48 eV below the best from the other starting structures. From +1 to that state the H stays bonded to O, and one Bi–Se bond lengthens from 2.98 to 3.58 Å.", "The remaining notes are on the crystal's structure and ground state.", "The crystal's relaxation began in space group P2_1/c with 18 atoms in the primitive cell, and ended within 0.03 Å of the higher symmetry of space group C2/m."]}, "run_times": {"this_property": ["Our DFT code, r²SCAN single point (9 atoms, 48 k-points): 8 s on 4 vCPUs (AMD EPYC).", "Our DFT code, HSE06 single point with band energies (9 atoms, 81 k-points, bands at 5 k-points): 2.6 min on 16 vCPUs (AMD EPYC).", "Our DFT code, r²SCAN single point with band energies (9 atoms, 108 k-points, bands at 4 k-points): 24 s on 4 vCPUs (AMD EPYC).", "Our DFT code, r²SCAN DFPT Γ-point phonons, permittivity and Born charges with their ground state (9 atoms, 81 k-points, 375-point k-mesh for the density and further k-points of its own for the field's response): 1.9 min on 16 vCPUs (AMD EPYC).", "pydefect, finite-size charge corrections, 15 runs: 2 to 4 s each on 4 vCPUs (AMD EPYC), summing to 43 s.", "Its runs, timed or not, include those on the perfect crystal, and the semilocal search for the defect's structures."]}}